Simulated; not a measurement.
{"material": "amorphous Zr₇₃Al₂₇", "family": "amorphous metals", "design": {"base": "Zr", "second": "Al", "second_percent": 27, "third": null, "third_percent": 0, "fourth": null, "fourth_percent": 0}, "nominal_atomic_percent": {"Al": 27.0, "Zr": 73.0}, "method": "The learned potential PET-MAD-S 1.6 cooled 6 melts of about 100 atoms (starting temperature 2000 to 2500 K) at 22 to 81 K/ps, with its pressure corrected to DFT's, to 45% of their starting temperature, and then to 300 K in a few ps. r²SCAN then relaxed each glass's atoms and volume at 0 K. So fast a quench leaves more disorder than a real glass has, and the composition may really crystallise or unmix. VASP then calculated the cells in r²SCAN at one k-point, without spin. A cell counts as relaxed if no force is over 0.15 eV/Å. For the moduli, our DFT code relaxed the atoms of each cell further, to a tolerance of 0.01 eV/Å, in r²SCAN at one k-point, at VASP's volume and with spin treated as in VASP. In the cells that gave moduli, atoms moved by up to 0.92 Å, so some of the moduli are of a slightly different structure from the other values'. Our DFT code then relaxed the atoms again under each of six strains, at ±1%. A cell gives no moduli if an atom then moves by over 0.15 Å. The cells that stay elastic may be stiffer than the others. A standard error from two or three cells can be far too small. One k-point is coarse for a metal, so a finer mesh could move the moduli either way. The moduli are Voigt's averages, an upper bound. Neighbours are counted within the mean of their solid-angle shells, and their means are over the atoms. The mean bond length averages each kind of bond's median. The formation energy is from the elements' crystals and molecules, whose runs had their own cutoff and k-meshes, with no correction.", "check_against_measurements": {"summary": "Against measurements on amorphous metals, this method's mean error, and its root-mean-square error in a change, were: density 3% high and 9% (31 cases); Young's modulus 9% low and 17% (58 cases, and 2 with no value). Over amorphous materials of all sorts, they were 1% high and 2% for 50 bond lengths, and 1% high and 13% for 53 coordination numbers. No formation energy or thermal conductivity was compared. Magnetisations were compared almost only for alloys rich in Fe, Co and Ni. The spins start parallel, so a dilute alloy can keep a moment here and really be no ferromagnet, as Co₄₅Y₅₅ did, with 0.12 T. Moduli for which DFT relaxed the atoms under strain, as here, weren't compared with measurements. In those that were, a learned potential proposed how the atoms shift, which relaxes them less fully, and so gives stiffer values. So this record's method is probably further below measured moduli, on average, than that comparison shows.", "properties": {"density": {"bar": "missed, with an error in a change of 9%, against a bar of 5.5% and 80% for predicting no change", "least_change_taken_as_resolved": "10%"}, "Young's modulus": {"bar": "unchecked", "least_change_taken_as_resolved": "22%"}}}, "density_g_per_cm3": {"mean": 5.734, "standard_error": 0.007, "cells": 6}, "youngs_modulus_gpa": {"mean": 83.295, "standard_error": 3.248, "cells": 3}, "mean_coordination": {"mean": 12.137, "standard_error": 0.038, "cells": 6}, "mean_bond_length_angstrom": {"mean": 3.117, "standard_error": 0.002, "cells": 6}, "formation_energy_ev_per_atom": {"mean": -0.164, "standard_error": 0.003, "cells": 6}, "reuss_lower_bound_on_youngs_modulus_gpa": 80.244, "neighbours": {"Al": {"Al": {"number": 1.642, "median_distance_angstrom": 2.849}, "Zr": {"number": 9.247, "median_distance_angstrom": 2.985}}, "Zr": {"Al": {"number": 3.42, "median_distance_angstrom": 2.985}, "Zr": {"number": 9.178, "median_distance_angstrom": 3.233}}}, "notes_on_the_results": {"remarks": ["2 of the 6 melts showed Bragg peaks at first, and ended amorphous only when cooled again, faster.", "Cell 1 gave no elastic constants. An atom moved by over 0.15 Å under a strain of 1%, which doesn't count as elastic.", "Cell 3 gave no elastic constants. An atom moved by over 0.15 Å under a strain of 1%, which doesn't count as elastic.", "Cell 5 gave no elastic constants. An atom moved by over 0.15 Å under a strain of 1%, which doesn't count as elastic."]}, "run_times": ["tight r²SCAN relaxation in our DFT code, 6 runs (97 to 103 atoms): 39 to 122 s each on 16 vCPUs (Intel Xeon).", "r²SCAN relaxations in our DFT code at a strain of each sign, 24 runs (97 to 103 atoms): 42 to 176 s each on 16 vCPUs (AMD EPYC, Intel Xeon)."]}